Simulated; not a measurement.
{"property": "XPS core-level shifts at a defect", "host": "monoclinic ZrO₂", "formula": "ZrO2", "space_group": "P2_1/c", "defect": "Ge on a site of Zr next to Si on a site of Zr", "symbol": "Ge_Zr–Si_Zr(0)", "charge": 0, "series": ["Core-level shifts of Ge in monoclinic ZrO₂", "Core-level shifts of Si in monoclinic ZrO₂", "Core-level shifts of the host's atoms around a guest on a site of Zr next to Si on a site of Zr in monoclinic ZrO₂"], "method": "Every value is calculated by DFT, and not measured, in the plane-wave PAW program VASP 6.6.1. The cell has 144 sites, on a lattice from r²SCAN in our DFT code, with one mean-value k-point, a cutoff of 410 eV, a finer grid for the density than usual and the PAW files Ge_d_GW, O, Si_GW and Zr_sv. The start is the lowest state of this charge in an earlier search of many sites, shapes and spins, in r²SCAN and HSE06. Its relaxation is in the meta-GGA r²SCAN, as a closed shell. That state's bonds, charges and core levels are used to choose at most three atoms, within 5.5 Å of the defect. On that structure, r²SCAN, the screened hybrid HSE06 and the GGA PBEsol give each one's binding energy as the difference of two total energies (ΔSCF), without and with a whole core hole. Its electron leaves the cell, the valence electrons relax, and the atoms and the other core electrons are held. The hole has no spin, and there is no spin–orbit coupling. Such an energy holds a constant of the PAW file, so only its shift is given, from a reference in the same supercell. Our own code aligns each cell with the perfect one by its far atoms' core levels, and takes out the potential of a charged defect's images, as Kumagai and Oba's point charges (Phys. Rev. B 89, 195205) in the crystal's calculated static permittivity. Bader charges are from critic2, with the smooth valence density summed in the whole density's basins, so they can differ from all-electron ones. The warm-ups start from neutral atoms' density, which in a charged cell draws a harmless warning from VASP's mixer (BRMIX).", "definitions": "A positive shift is to a higher binding energy. It's that between two peaks of one sample, with one Fermi level, in the limit of few defects. A defect that moves the Fermi level also moves all the peaks together, which isn't counted. A charged defect's own potential is counted, with no screening by free carriers or by a nearby defect of the other sign. The initial-state part is from the Kohn–Sham core level in the ground state, and the screening part is the rest, which is negative where the electrons screen the hole better than at the reference. The final state is the one that an SCF with a closed shell reached, and there are no satellites, widths or intensities. Few atoms lie beside a dilute defect, so a shift doesn't show that its peak could be seen. A small v is a vacancy.", "lab_check": "This method missed its lab check, whose mark was a mean miss of 25%. On 36 shifts of a host's atom with one or two known bonds changed, r²SCAN's mean miss was 0.63 eV, or 56% of the measured shifts' mean size (59% in HSE06 and 52% in PBEsol). Of the 34 that were measured at 0.3 eV or more, it gave 33 the right sign and 1 almost no shift, but it gave the smaller shift of Si–H in silicon the wrong sign. All are lines of O, C, Si, Ge or As, so no metal's line was checked, and none was measured at a lone defect in a bulk crystal. They are of the same bond at a surface, at an interface or in a film, where its strain, screening and charge differ. Our shift was too large in 13 of the 14 where our defect was charged (mostly O–H), and too small in 15 of the 22 where it was neutral. On 6 shifts between two forms of a guest, mostly in heavily doped or implanted samples, r²SCAN's mean miss was 2.55 eV (89%), with every sign right. Most of that miss is from two shifts in SiO₂ between forms of opposite charge, which it made about 2.5 times too large.", "known_error": "In our tests in r²SCAN, a cell about twice as large moved 35 shifts at 16 charged defects by a mean 0.02 eV (1.5% of their mean size) and at most 0.08, and 12 shifts at 6 neutral ones by a mean 0.04 eV (6%) and at most 0.15, at a deep defect in silicon. A cutoff of 600 eV with harder PAW files for the light elements moved 20 shifts by a mean 0.01 eV (0.7%). Like atoms' core levels in the perfect cells differ by up to 0.04 eV, and mostly by under 0.01, so a shift of under 0.1 eV means little. Searching 61 defects again, with three times the random moves, found a lower state at 7 of their 183 stable charges (4%).", "notes": ["In our tests on a few gas molecules, the frozen core of this PAW file for Si made Si 2p shifts about 10% larger than all-electron ΔSCF's in PySCF with bonds to F or Cl, and about 20% with bonds to O."], "lines": [{"line": "Ge 2p", "atom": "Ge1", "which": "the defect's own Ge", "neighbours_in_r²SCAN": "5 O at 1.82 to 1.95 Å", "Bader_charge_in_r²SCAN_e": 2.45, "against": "the line of Ge_Zr(0) in the same crystal", "shift_eV": {"r²SCAN": 0.02, "HSE06": 0.02, "PBEsol": 0.04}, "agreement_between_methods": "The three methods agree that it's within 0.1 eV of zero. They span 0.02 eV.", "parts_in_r²SCAN_eV": {"initial_state": -0.01, "screening": 0.03}, "alignment_and_images_included_in_r²SCAN_eV": -0.06, "reference_sites_in_r²SCAN": [{"neighbours": "6 O at 1.86 to 2.18 Å", "Bader_charge_e": 2.47}]}, {"line": "Si 2p", "atom": "Si2", "which": "the defect's own Si", "neighbours_in_r²SCAN": "4 O at 1.65 to 1.71 Å", "Bader_charge_in_r²SCAN_e": 3.18, "against": "the line of Si_Zr(0) in the same crystal", "shift_eV": {"r²SCAN": -0.19, "HSE06": -0.22, "PBEsol": -0.17}, "agreement_between_methods": "The three methods agree on the sign. They span 0.05 eV, or 26% of their mean size.", "parts_in_r²SCAN_eV": {"initial_state": -0.22, "screening": 0.03}, "alignment_and_images_included_in_r²SCAN_eV": -0.1, "reference_sites_in_r²SCAN": [{"neighbours": "4 O at 1.64 to 1.71 Å", "Bader_charge_e": 3.17}]}, {"line": "O 1s", "atom": "O5", "which": "the O whose bonds the defect changes most, or one of several such, which is on or near a site of its own, 1.7 Å from the nearest part of the defect", "neighbours_in_r²SCAN": "1 Si at 1.67 Å and 2 Zr at 2.34 to 2.38 Å", "Bader_charge_in_r²SCAN_e": -1.51, "against": "the line of O on the same kind of site in the perfect crystal", "shift_eV": {"r²SCAN": 0.27, "HSE06": 0.21, "PBEsol": 0.2}, "shift_from_the_mean_line_of_all_its_sites_eV": {"r²SCAN": 0.49, "HSE06": 0.45, "PBEsol": 0.43}, "agreement_between_methods": "The three methods agree on the sign. They span 0.07 eV, or 31% of their mean size.", "parts_in_r²SCAN_eV": {"initial_state": -0.04, "screening": 0.31}, "alignment_and_images_included_in_r²SCAN_eV": -0.16, "reference_sites_in_r²SCAN": [{"is_this_atom's": true, "share": 0.5, "neighbours": "4 Zr at 2.15 to 2.27 Å", "Bader_charge_e": -1.36, "shift_from_the_mean_eV": 0.22}, {"share": 0.5, "neighbours": "3 Zr at 2.05 to 2.16 Å", "Bader_charge_e": -1.3, "shift_from_the_mean_eV": -0.22}]}], "structure_in_r²SCAN": {"shape": "One Ge lies on a 7-fold site of Zr, with 5 O at 1.82 to 1.95 Å. One Si lies 0.53 Å from a 7-fold site of Zr, with 4 O at 1.65 to 1.71 Å. Those two atoms are 3.93 Å apart.", "largest_force_eV_per_Å": 0.03, "triplet_above_the_closed_shell_at_this_structure_and_k_point_eV": 4.22, "nearest_and_most_shifted_atoms": {"columns": "atom, x, y and z (Å from the defect's middle), Bader charge (e), and initial-state shift (eV; Ge 2p, O 1s, Si 2p and Zr 3d) from its own site in the perfect crystal, or for one of the defect's own atoms from its reference", "rows": ["Ge1 -0.062 -1.513 1.256 +2.45 -0.01", "Si2 0.062 1.513 -1.255 +3.18 -0.22", "O3 -1.196 0.482 -1.518 -1.48 +0.48", "O4 -0.530 2.855 -0.487 -1.51 +0.42", "O5 1.151 0.652 -0.322 -1.51 -0.04", "O6 -0.035 2.096 -2.861 -1.48 +0.49", "O7 -0.917 -2.885 2.090 -1.32 +0.43", "O8 -1.538 -0.407 1.057 -1.30 +0.28", "O9 0.820 -0.305 2.409 -1.32 +0.23", "O10 -0.656 -2.108 -0.483 -1.30 +0.28", "O11 1.517 -2.377 0.517 -1.34 +0.24", "O12 1.448 -2.757 3.210 -1.30 -0.53", "O13 1.833 -0.117 -2.657 -1.30 -0.42", "O14 2.350 2.798 -2.354 -1.32 -0.67", "O15 1.913 2.906 0.597 -1.29 -0.65", "Zr16 -1.908 1.120 -3.506 +2.66 +0.28"]}, "references": {"Ge_Zr(0)": "One Ge lies on a 7-fold site of Zr, with 6 O at 1.86 to 2.18 Å.", "Si_Zr(0)": "One Si lies 0.74 Å from a 7-fold site of Zr, with 4 O at 1.64 to 1.71 Å."}, "primitive_cell_Å": ["5.1534 0.0000 -0.0098", "0.0000 5.2249 0.0000", "-0.8617 0.0000 5.2606"], "supercell_matrix": [[-1, -2, -1], [1, -2, 1], [-2, 1, 1]], "nearest_image_Å": 12.5}, "run_times": ["r²SCAN relaxation in VASP, with core levels and a triplet's single point, 3 runs (144 atoms): 1,060 to 2,057 s each on 16 vCPUs (AMD EPYC).", "r²SCAN relaxation of the perfect cell in VASP, with core levels (144 atoms): 244 s on 16 vCPUs (Intel Xeon).", "r²SCAN single point in VASP, and its Bader charges in critic2, 4 runs (144 atoms): 326 to 491 s each on 16 vCPUs (AMD EPYC, Intel Xeon).", "r²SCAN single points without a core hole and with each, in VASP, from a semilocal warm-up, 4 runs (144 atoms): 300 to 1,049 s each on 16 vCPUs (AMD EPYC, Intel Xeon).", "HSE06 single point without a core hole, in VASP, from a semilocal warm-up, 4 runs (144 atoms): 681 to 2,972 s each on 16 vCPUs (AMD EPYC, Intel Xeon).", "HSE06 single point with a core hole, in VASP, from a semilocal warm-up, 7 runs (144 atoms): 781 to 1,751 s each on 16 vCPUs (AMD EPYC, Intel Xeon).", "PBEsol single points without a core hole and with each, in VASP, from a semilocal warm-up, 4 runs (144 atoms): 304 to 637 s each on 16 vCPUs (AMD EPYC, Intel Xeon).", "PBEsol single point without a core hole, in VASP, from a semilocal warm-up (144 atoms): 203 s on 16 vCPUs (AMD EPYC)."]}